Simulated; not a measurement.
{"formula": "Rh4Al", "space_group": "I4/m", "property": "optical response and colour of a metal", "method": {"name": "r²SCAN", "program": "dft", "known_error": "In our tests on 21 metals, its reflectance near 633 nm missed the measured one by 4 percentage points in the median, but by 19 to 28 in copper, TiN and AuAl₂, and in an earlier test by 38 in VN."}, "notes": ["The spectrum is that of independent particles, without local fields or spin–orbit coupling. The free electrons' damping isn't calculated, but taken as 0.1 eV. The transitions between bands are smeared by 0.1 eV, and their lifetimes, which would smooth peaks and dips, are left out.", "A reflectance is a flat surface's at normal incidence, and the colour is that of its mirror reflection in daylight. They and ε are means over polarisations. The film is free-standing and has that mean ε, and the sunlight is AM1.5G. The sphere is far smaller than the wavelength, and a value for a range is a mean over photon energy.", "The lowest plasmon is taken as the first energy at which ε₁ rises through zero with an ε₂ under 2, or under 5 if that zero is sharp."], "values": {"unscreened_plasma_energy_of_free_electrons_eV": 3.79, "least_unscreened_plasma_energy_over_polarisations_eV": 3.58, "polarisation_of_plasmon_and_onset": "along c", "lowest_plasmon_eV": null, "interband_onset_eV": null, "reflectance_percent": {"450 nm": 70, "550 nm": 72, "633 nm": 74, "650 nm": 74}, "permittivity_at_633_nm": {"ε1": -21, "ε2": 37}, "interband_ε2": {"0.5 eV": 116, "0.75 eV": 106, "1 eV": 86, "1.25 eV": 79, "1.5 eV": 61, "2 eV": 35, "3 eV": 16, "5 eV": 5.8}, "plasmonic_quality_−ε1/ε2_at_633_nm": 0.56, "colour_CIELAB": {"L*": 88, "a*": 0, "b*": 1, "C*": 1}, "sunlight_absorbed_by_an_opaque_piece_percent": 27, "daylight_through_a_10_nm_film_percent": 11, "width_of_hyperbolic_range_eV": 0.0, "absorption_of_a_small_sphere_in_water_um2_per_um3": {"400 to 700 nm": 9.0, "700 to 1350 nm": 2.1}, "mean_interband_ε2_from_800_to_2500_nm": 89}, "structure": {"cell": {"a": 5.982, "c": 3.825}, "sites": [["Rh", "8h", 0.1976, 0.3976, 0], ["Al", "2a", 0, 0, 0]], "relaxed_in": "r²SCAN", "starting_structure": "a calculated one from the Alexandria database"}, "ground_state": {"method": "r²SCAN", "program": "dft", "energy_above_hull_meV_per_atom": 58, "magnetic_order": "none"}, "notes_on_the_results": {"notes": ["The free electrons' plasma energy is 3.79 eV (3.6 across c and 4.2 along c). The plasmon is given for light polarised along c, where the crystal conducts best. That polarisation's ε₁ first rises through zero at 0.38 eV, but with an ε₂ of 144 that is too damped to count as a plasmon. That polarisation has no plasmon up to 24 eV.", "For light polarised along c, the ε₂ of the transitions between bands is already over 1 at 0.3 eV, the lowest energy that is looked at, so no onset is given.", "At 633 nm, depending on the polarisation, it reflects 72% across c and 77% along c, a contrast of 5 points.", "The absorption of a small sphere of it in water has no strong, clear peak between 0.5 and 5 eV, but rises to 89 μm² per μm³ by 5 eV. The sphere's plasmon needs ε₁ near −3.5 and a small ε₂.", "From 7.69 eV to 7.82 eV, ε₁ is negative for one polarisation and positive for another, and that is the widest of several such stretches. But to count as hyperbolic it has to be larger in size than ε₂ in both, and no such range is 0.05 eV wide. Within that stretch it comes nearest at 7.76 eV, where ε is −0.23 + 3.4i across c and 0.04 + 3.3i along c."]}, "run_times": {"this_property": ["r²SCAN single point with independent-particle optics (5 atoms, 864 k-points, 432-point k-mesh for the optics, 79 bands, k·p interpolation between the k-points): 25 s on 4 vCPUs (AMD EPYC)."]}}